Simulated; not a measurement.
{"formula": "Sc5Zn2Sb", "space_group": "I4/mcm", "property": "Bader charges", "method": {"name": "r²SCAN, with Bader's analysis of the density", "program": "our DFT code", "known_error": "In our tests on over 100 crystals, our DFT code's and VASP's mean charges of an element differed by 0.01 e in the median, and by about 0.3 e at most, in perchlorates, where our DFT code's match a calculation with all the electrons."}, "notes": ["Sites are numbered by element in the order of the structure's list, and are given only where an element's atoms differ by 0.05 e or more.", "A Bader charge is not an oxidation state: in a salt it's usually smaller, and in an alloy it also counts how the atoms share the space.", "Our own script averages the atoms' charges, and gives any maximum of the density on a bond between two like atoms of a non-metal or metalloid to those atoms.", "Electrons between the atoms, as in an electride, count as an atom's unless the density has a maximum there.", "The values leave out spin–orbit coupling."], "values": {"mean_charges_e": {"Sc": 1.31, "Zn": -2.01, "Sb": -2.22}, "charges_of_unlike_sites_e": {"Sc1": 1.45, "Sc2": 1.28}, "mean_basin_volumes_Å3": {"Sc": 14.0, "Zn": 28.6, "Sb": 39.4}, "electrons_outside_the_atoms_per_formula_unit": 0.31}, "structure": {"cell": {"a": 7.499, "c": 12.048}, "sites": [["Sc", "4c", 0, 0, 0], ["Sc", "16l", 0.1556, 0.6556, 0.1449], ["Zn", "8h", 0.3644, 0.8644, 0], ["Sb", "4a", 0, 0, 0.25]], "relaxed_in": "r²SCAN", "starting_structure": "a calculated one from the Alexandria database"}, "ground_state": {"method": "r²SCAN", "program": "our DFT code", "energy_above_hull_meV_per_atom": 15, "magnetic_order": "none"}, "notes_on_the_results": {"notes": ["The density has maxima away from the nuclei, whose 0.31 electrons per formula unit belong to no atom."]}, "run_times": {"this_property": ["Our DFT code, r²SCAN single point with Bader charges (16 atoms, 256 k-points): 54 s on 4 vCPUs (Intel Xeon)."]}}